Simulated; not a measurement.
{"formula": "La2MoO5", "space_group": "P4/m", "property": "orbital make-up of the electronic states", "method": {"name": "r²SCAN+U (U = 2.7 eV on Mo), with Löwdin's projections of the states", "program": "our DFT code", "known_error": "In our tests on eleven compounds of Cr to Ni, VASP's U, which acts on other orbitals than our DFT code's, gave the d states 1 to 9 points more of the valence edge, in one made the lowest empty state another band's, and moved the d states' centre up by up to 0.4 eV and the anion's p down by up to 0.6 in the five where those were compared, while another choice of orbitals often changes a share by 10 to 60% of itself."}, "notes": ["Our DFT code projects the states on free atoms' orbitals, made orthogonal by Löwdin's method, and our own script averages over energy, so counts and shares are approximate.", "A shell's centre is the mean energy of the middle 80% of its filled states, over all its element's atoms, and its marks are the means around their 10% and 90% points. Its count includes its share of the bonds, so a formally empty shell has one too.", "What a shell has below the lowest energy that is counted, as in the 2s bands of N, O and F, is left out, so its count can be short.", "Energies are from the valence-band top, and states are counted down to −12 eV. A shell may have gaps between its marks, so its centre is a mean and needn't be a level. Weight in a distant band can pull a mark far out, and the centre too.", "The U lowers the filled states of the shell that it acts on and raises the empty ones, so these figures depend on its size.", "The shares of the highest filled and the lowest empty state are means over any states that are degenerate with them. Those within 0.3 eV can differ, since a flatter band nearby can outweigh that state.", "The rest of the states lies in shells that aren't named, such as most elements' outer s, or in no orbital, as between the atoms. Most metals' empty p shells aren't projected on, so their neighbours' counts and shares take in part of that weight.", "The d shell of La is wide enough to take in part of the neighbours' states, so its weight in the filled states can be too high.", "The f shell of La is empty in the free atom, so its count is mixed in from other states, and its weight in the filled states depends much on the projection.", "r²SCAN puts the empty f levels of La too low, so their share of the lowest empty states can be too high.", "The remaining notes are on the crystal's structure and ground state.", "The gap in r²SCAN+U may be too narrow, but a U on Mo or W can also open a gap in a crystal that is really a metal.", "r²SCAN+U can choose the wrong magnetic order, or give one to a crystal that really has none."], "caution": "The crystal's structure or ground state is in some doubt; see the notes after the results.", "values": {"filled_shells": {"La 5d": {"electrons_per_atom": 1.1, "centre_eV": -3.9, "lower_mark_eV": -5.5, "upper_mark_eV": -2.5}, "La 4f": {"electrons_per_atom": 0.2, "centre_eV": -2.92, "lower_mark_eV": -4.6, "upper_mark_eV": -1.8}, "Mo 4d": {"electrons_per_atom": 3.8, "centre_eV": -4.12, "lower_mark_eV": -6.3, "upper_mark_eV": -0.6}, "O 2p": {"electrons_per_atom": 4.8, "centre_eV": -3.59, "lower_mark_eV": -5.5, "upper_mark_eV": -2.2}}, "shares_within_0.3_eV_of_the_valence_band_top_percent": {"Mo 4d": 49, "O 2p": 41, "La 5d": 4, "La 4f": 3, "the rest": 3}, "shares_within_0.3_eV_of_the_conduction_band_bottom_percent": {"Mo 4d": 60, "O 2p": 27, "La 5d": 7, "La 4f": 2, "the rest": 4}, "shares_of_the_highest_filled_state_percent": {"Mo 4d": 47, "O 2p": 43, "La 5d": 4, "La 4f": 3, "the rest": 3}, "shares_of_the_lowest_empty_state_percent": {"Mo 4d": 63, "O 2p": 26, "La 5d": 6, "La 4f": 3, "the rest": 2}}, "structure": {"cell": {"a": 12.619, "c": 6.167}, "sites": [["La", "4j", 0.0925, 0.268, 0], ["La", "4j", 0.2255, 0.6159, 0], ["La", "4k", 0.1091, 0.7947, 0.5], ["La", "4k", 0.297, 0.3913, 0.5], ["Mo", "2g", 0, 0, 0.1844], ["Mo", "2h", 0.5, 0.5, 0.1939], ["Mo", "4i", 0, 0.5, 0.2646], ["O", "4j", 0.1003, 0.4634, 0], ["O", "4k", 0.1043, 0.4627, 0.5], ["O", "8l", 0.0432, 0.145, 0.2725], ["O", "8l", 0.0514, 0.6385, 0.2388], ["O", "8l", 0.2429, 0.2568, 0.2475], ["O", "8l", 0.3504, 0.5436, 0.2626]], "relaxed_in": "r²SCAN+U (U = 2.7 eV on Mo)", "starting_structure": "a calculated one from the Open Quantum Materials Database"}, "ground_state": {"method": "r²SCAN+U", "program": "our DFT code", "energy_above_hull_meV_per_atom": 49, "magnetic_order": "antiferromagnetic"}, "notes_on_the_results": {"notes": ["The remaining notes are on the crystal's structure and ground state.", "The electrons with a U may settle in several states, and this is the lowest that a search found in this cell.", "A U works against bonds between atoms of Mo or W, and favours moments in their place: in our tests with r²SCAN, it removed the pairs of MoO₂'s measured structure, and took the real La₂Mo₂O₇ from 9 to 67 meV per atom above the hull. This crystal has such bonds, so its energy above the hull is probably too high. Here such atoms have moments and lie near enough to bond, so those moments, the structure and any gap may be false."]}, "run_times": {"this_property": ["Our DFT code, r²SCAN+U single point with density of states (128 atoms, 3×3×3 k-mesh, 5×5×5 k-mesh for the density of states, spin-polarised): 17 min on 32 vCPUs (AMD EPYC)."]}}